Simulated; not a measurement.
{"formula": "Hf6C5O", "space_group": "C2/m", "property": "surface energy and work function", "of": {"face": "(1 0 -1)", "termination": "Hf6C5O, with Hf6C5O at 2.32 Å beneath it as cut"}, "method": {"name": "r²SCAN on a slab", "program": "dft", "known_error": "In our r²SCAN tests, work functions were 0.2 eV too low on average and up to 0.7 (37 faces of 16 crystals), and five elements' mean surface energies within 21% of measurement; compounds' are untested."}, "notes": ["The surface stress is rough: in our test on one face of a metal, it went from 0.8 to 1.9 N/m with the mesh and the thickness.", "The cut breaks 15.6 Hf–C (2.25 to 2.33 Å) and 3.1 Hf–O (2.38 Å) bonds per nm², for the two new faces together.", "The slab is bare and stoichiometric. A learned potential (PET-OMat) chose its cut and starting positions, from which r²SCAN relaxed it. A reconstruction may have been missed, and no other thickness was tried.", "The values leave out spin–orbit coupling."], "structure": {"cell": {"a": 5.67, "b": 9.816, "c": 5.668, "beta": 109.55}, "sites": [["Hf", "4i", 0.2434, 0, 0.7581], ["Hf", "8j", 0.2446, 0.1711, 0.2469], ["C", "2a", 0, 0, 0], ["C", "4g", 0, 0.3332, 0], ["C", "4h", 0, 0.1671, 0.5], ["O", "2d", 0, 0.5, 0.5]], "relaxed_in": "r²SCAN", "starting_structure": "a calculated one from the Alexandria database", "slab": {"atoms": 60, "thickness_A": 11.6, "surface_cell": {"a": 6.54, "b": 9.82, "gamma": 90.0}}}, "values": {"surface_energy_J_per_m2": 1.81, "work_function_eV": 3.08, "tensile_surface_stress_averaged_over_directions_N_per_m": 2.8, "outer_atoms_move_out_from_slab_middle_A": {"Hf": {"least": -0.16, "greatest": -0.05}, "C": -0.01, "O": -0.04}}, "ground_state": {"method": "r²SCAN", "program": "dft", "energy_above_hull_meV_per_atom": 0, "magnetic_order": "none"}, "run_times": {"this_property": ["The learned potential PET-OMat, first guess at the structure, which DFT may not use (12 atoms): 15 s on 4 vCPUs (AMD EPYC).", "The learned potential PET-OMat, screening and relaxations of candidate slabs, 3 runs (at most 112 atoms): from 23 s (1 face) to 5.8 min (17 faces) on 16 vCPUs, summing to 7.4 min.", "r²SCAN relaxation in a fixed cell (60 atoms, 20 k-points, cell with vacuum, 6 steps): 7 s on one H100 GPU.", "r²SCAN relaxation in a fixed cell, 2 runs (cell with vacuum): 1.7 min (48 atoms, 28 k-points, 5 steps) and 2.4 min (60 atoms, 24 k-points, 6 steps) on 16 vCPUs (Intel Xeon).", "r²SCAN single point, 5 runs: from 67 s (12 atoms, 1,512 k-points) to 3.4 min (24 atoms, 780 k-points) on 16 vCPUs, summing to 12 min.", "r²SCAN single point (12 atoms, 1,392 k-points): 3.4 min on 4 vCPUs (Intel Xeon 6975P-C).", "Together these used 6.5 vCPU-hours and 7 s of an H100.", "These runs were for 3 cuts of its faces together."]}}